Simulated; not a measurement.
{"formula": "La3Co7Al2", "space_group": "R-3m", "property": "electric field gradients and quadrupole couplings", "method": {"name": "r²SCAN", "program": "dft", "known_error": "In our tests on 74 crystals, none a known magnet or with a U, 83 quadrupole couplings lay typically 10% from the measured ones, but small ones can be far off, and in four salts with nearly degenerate d orbitals Fe's Mössbauer splittings were mostly 1.6 to 3 times too large."}, "notes": ["The gradients are for atoms at rest. Vzz is the tensor's principal value of largest size. A coupling is the size of eQVzz/h, for the isotope's tabulated quadrupole moment Q (Stone, IAEA, INDC(NDS)-0833, 2021). A site's number counts its element's sites in the structure's order.", "The gradients are those of the magnetic state, whose order, uneven filling of the orbitals or slight distortion can give a site a gradient or an asymmetry that the structure's symmetry forbids. Where it makes a site's atoms differ, the largest is given. An NQR line leaves out the hyperfine field of that order, which would split it.", "The remaining notes are on the crystal's structure and ground state.", "r²SCAN puts the magnetic metals Cr, Fe and Co too low in energy beside many of their compounds, so one that has been made can seem unstable, most of all where that element is among its competing phases.", "r²SCAN can give a metal moments that are too large, or that the real one lacks, and can choose the wrong order."], "structure": {"cell": {"a": 5.335, "c": 23.835}, "sites": [["La", "3a", 0, 0, 0], ["La", "6c", 0, 0, 0.1398], ["Co", "3b", 0, 0, 0.5], ["Co", "18h", 0.174, 0.826, 0.2513], ["Al", "6c", 0, 0, 0.3291]], "relaxed_in": "r²SCAN", "starting_structure": "a guess, made by putting other elements into a known structure and scaling its cell"}, "values": {"sites": {"La1": {"Vzz_1e21_V_per_m2": 15.9, "asymmetry": 0.0, "isotope": "139La", "quadrupole_coupling_size_MHz": 79.3, "highest_NQR_line_MHz": 17.0}, "La2": {"Vzz_1e21_V_per_m2": 2.17, "asymmetry": 0.0, "isotope": "139La", "quadrupole_coupling_size_MHz": 10.8, "highest_NQR_line_MHz": 2.31}, "Co1": {"Vzz_1e21_V_per_m2": -0.84, "asymmetry": 0.0, "isotope": "59Co", "quadrupole_coupling_size_MHz": 8.54, "highest_NQR_line_MHz": 1.83}, "Co2": {"Vzz_1e21_V_per_m2": -3.88, "asymmetry": 0.3, "isotope": "59Co", "quadrupole_coupling_size_MHz": 39.4, "highest_NQR_line_MHz": 8.37}, "Al": {"Vzz_1e21_V_per_m2": -2.12, "asymmetry": 0.0, "Vzz_axis": "along c", "isotope": "27Al", "quadrupole_coupling_size_MHz": 7.5, "highest_NQR_line_MHz": 2.25}}}, "ground_state": {"method": "r²SCAN", "program": "dft", "energy_above_hull_meV_per_atom": 137, "magnetic_order": "antiferromagnetic"}, "notes_on_the_results": {"notes": ["By Löwdin's projections, Al's p orbital along the axis of Vzz holds 0.93 electrons, and the two across it 0.76 each on average. These counts move charge from anions to cations, so they compare only between sites with like neighbours, and to about 0.03 electron. In our tests an imbalance of under 0.2 electron followed the gradient poorly.", "At La1, La2, Co1 and Co2, a coarser mesh of k-points may change the gradient by up to a quarter, or by 0.04 × 10²¹ V/m² where it is small."]}, "run_times": {"this_property": ["r²SCAN single point with electric field gradients, 2 runs (24 atoms, spin-polarised): 80 s (338 k-points) and 86 s (675 k-points) on 16 vCPUs (AMD EPYC).", "r²SCAN single point (24 atoms, 338 k-points, spin-polarised): 92 s on 16 vCPUs (AMD EPYC).", "Together these used 69 vCPU-minutes."]}}